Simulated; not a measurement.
{"subject": "Diffusion of Ge in place of Ti, with one Ti vacancy, along the (113) twin boundary of TiSi2 (C54)", "series": ["Vacancies, alone or with a guest, diffusing along the (113) twin boundary of TiSi2 (C54), in which the moving element changes", "Diffusion of Ge in place of Ti, with one Ti vacancy, along grain boundaries of TiSi2 (C54), in which the boundary changes"], "method": "Plane-wave PAW r²SCAN, at a cutoff of 360 eV, with no spin–orbit coupling, zero-point energy, tunnelling or entropy. The periodic cell has 144 sites and one defect, 8.3 Å from its images. Its size is fixed, as are the atoms at its second boundary, 14.3 Å away. The perfect crystal's cell has 96 sites, and meshes that are about as dense. A learned potential proposed the defect's forms and the hops between them, some of several atoms at once, within about 4.5 Å of the boundary. An optimiser of ours then relaxed on r²SCAN's forces the forms that might be lowest, and the forms and saddles of the lowest routes, aiming at 0.03 eV/Å, on 5 k-points and with a Gaussian smearing of 0.25 eV. Those runs had no spin. It passed by those of the host's hops that the potential, corrected by the case's DFT results, put about 0.3 eV or more under their route's top. For some lesser hop it found only a path that stays under the route's top, and no saddle. Hops in which atoms pass from site to site in a ring round the cell, or that take an antisite about half its width from the rest of the defect, were left out. Each relaxed hop was traced from end to end, in steps that move no atom by more than about 1 Å, so a short one may have no points but its ends and its top. No frequencies were calculated. Each energy is a single point on 28 k-points, with a search for lower electronic states, extrapolated from a smearing of 0.15 eV. There the program solves a few k-points and interpolates to the rest, and the search's trials take a coarser mesh. The other methods are such single points on r²SCAN's deciding structures, on 28 k-points, scaled to their own volume of TiSi2: PBEsol (330 eV, lengths × 0.996) and RPBE (330 eV, lengths × 1.0114). Lengths, charges and moments are r²SCAN's. A route is a chain of hops that carries Ge on without end, at least partly along the named direction, and its migration barrier is its highest point over that defect's lowest form. A guest and its vacancy or extra atom travel together, within about half the cell's width, so routes on which they part are left out. Of the host's atoms only Ti was sent from site to site, so forms and routes with antisites weren't sought, though any that turned up count. They could raise or lower the barrier. Each migration barrier counts from the lowest state in its own cell, so where the boundary binds the mover it can have a higher one than the crystal and still carry more.", "known_errors": "In random cases without a gap, a second search, twice as hard and on another potential, changed the easiest direction's value by 0.03 eV on average (2% of the mean value), and by over 0.1 eV in 4 of 32, and the other direction's by 0.02 eV on average (1% of the mean value), and by over 0.1 eV in 3 of 32. In tests, mostly of metals' grain boundaries, a new search in a cell of about twice the area changed the easiest direction's value by 0.15 eV on average (8% of the mean value), and by over 0.1 eV in 7 of 12, and the other direction's by 0.13 eV on average (6% of the mean value), and by over 0.1 eV in 3 of 11. One ordered boundary or interface at 0 K isn't a real one, which is more disordered and has many routes. ", "lab_check": "Too few measurements could be compared to pass or fail our migration barriers in conducting compounds. The mean error of r²SCAN was 1.56 eV for 3 loosely measured activation energies of guests in films of TiN (205% of their size, with all of ours too high). Such measurements disagree widely, and a film may have open gaps between its grains.", "clean_boundary": {"method": "r²SCAN", "crystal": "C54", "disorientation_deg": 68.98, "energy_J_m2": 1.369, "excess_volume_A": 0.21, "roomiest_hole_radius_A": 2.13, "roomiest_hole_radius_in_the_bulk_A": 1.74, "repeat_in_coincidence_cells": 1, "found_by": "A search of 7,218 trials on interatomic potentials, ranked by the learned PET-MAD, varied the grains' slide, the boundary's number of atoms and its repeat, at the crystal's composition. r²SCAN relaxed the lowest candidates, and this is the lowest of those that ended soundly, or the simplest that ties with it. Another form lies within 3% of its energy."}, "doubts": ["At the boundary a lone Ti vacancy's lowest route passes through antisites in r²SCAN. Those weren't sought systematically beside the guest, so the guest's barrier may be too high, and its values don't compare with that vacancy's.", "Some of these results are doubtful; see the notes after them."], "in_the_perfect_crystal": [{"defect": "Ge in place of Ti, with one Ti vacancy", "searched": {"PET-MAD": {"starts": 30, "forms": 24, "paths": 177}, "r²SCAN": {"forms": 6, "paths": 2, "further_tops_looked_at": 3}}, "forms": [{"form": "A", "Ge": {"neighbours_A": {"Si": [2.53, 2.53, 2.7, 2.93, 2.97, 2.98, 3.1, 3.17, 3.2], "Ti": [2.7, 2.71, 2.79]}, "next_atom_beyond_those_A": 3.58, "Voronoi_volume_A3": 16.9, "from_the_nearest_Ti_site_A": 2.2, "Bader_charge_e": -0.36}, "antisites": ["Ge on Si, 2.5 Å from the empty site", "Si on Ti, 4.6 Å from the empty site"], "element_of_the_empty_site": "Ti", "emptiest_Ti_site_before_it_was_emptied": {"neighbours_A": {"Si": [2.55, 2.55, 2.55, 2.55, 2.74, 2.74, 2.74, 2.74, 2.78, 2.78], "Ti": [3.19, 3.19, 3.19, 3.19]}, "next_atom_beyond_those_A": 4.18, "Voronoi_volume_A3": 14.0}, "nearest_atom_to_that_site_now_A": 0.34, "Ge_to_that_A": 2.99, "host_atoms_well_off_their_sites": 1, "over_the_lowest_form_eV": {"r²SCAN": 0.0}}, {"form": "B", "Ge": {"neighbours_A": {"Si": [2.51, 2.59, 2.71, 2.79, 2.82, 2.86, 3.12, 3.2, 3.22, 3.25], "Ti": [2.63, 2.78, 2.81]}, "next_atom_beyond_those_A": 4.1, "Voronoi_volume_A3": 15.7, "from_the_nearest_Ti_site_A": 2.52, "Bader_charge_e": -0.44}, "antisites": ["Ge on Si, 2.7 Å from the empty site", "Si on Ti, 4.6 Å from the empty site"], "element_of_the_empty_site": "Ti", "emptiest_Ti_site_before_it_was_emptied": {"neighbours_A": {"Si": [2.55, 2.55, 2.55, 2.55, 2.74, 2.74, 2.74, 2.74, 2.78, 2.78], "Ti": [3.19, 3.19, 3.19, 3.19]}, "next_atom_beyond_those_A": 4.18, "Voronoi_volume_A3": 14.0}, "nearest_atom_to_that_site_now_A": 2.3, "Ge_to_that_A": 2.7, "host_atoms_well_off_their_sites": 1, "over_the_lowest_form_eV": {"r²SCAN": 0.06}}, {"form": "C", "Ge": {"neighbours_A": {"Si": [2.54, 2.56, 2.8, 2.85, 2.96, 2.97, 3.0, 3.04], "Ti": [2.68, 2.72, 2.92]}, "next_atom_beyond_those_A": 3.3, "Voronoi_volume_A3": 17.1, "from_the_nearest_Ti_site_A": 2.19, "Bader_charge_e": -0.34}, "antisites": ["Ge on Si, 2.5 Å from the empty site", "Si on Ti, 4.9 Å from the empty site"], "element_of_the_empty_site": "Ti", "emptiest_Ti_site_before_it_was_emptied": {"neighbours_A": {"Si": [2.55, 2.55, 2.55, 2.55, 2.74, 2.74, 2.74, 2.74, 2.78, 2.78], "Ti": [3.19, 3.19, 3.19, 3.19]}, "next_atom_beyond_those_A": 4.18, "Voronoi_volume_A3": 14.0}, "nearest_atom_to_that_site_now_A": 0.21, "Ge_to_that_A": 2.85, "host_atoms_well_off_their_sites": 1, "over_the_lowest_form_eV": {"r²SCAN": 0.21}}, {"form": "D", "Ge": {"neighbours_A": {"Si": [2.52, 2.54, 2.85, 2.86, 2.99, 3.01], "Ti": [2.63, 2.63, 2.67]}, "next_atom_beyond_those_A": 3.21, "Voronoi_volume_A3": 17.1, "from_the_nearest_Ti_site_A": 2.42, "Bader_charge_e": -0.4}, "antisites": ["Ge on Si, 2.5 Å from the empty site", "Si on Ti, 2.5 Å from the empty site", "Si on Ti, 2.7 Å from the empty site"], "element_of_the_empty_site": "Si", "emptiest_Ti_site_before_it_was_emptied": {"neighbours_A": {"Si": [2.55, 2.55, 2.55, 2.55, 2.74, 2.74, 2.74, 2.74, 2.78, 2.78], "Ti": [3.19, 3.19, 3.19, 3.19]}, "next_atom_beyond_those_A": 4.18, "Voronoi_volume_A3": 14.0}, "nearest_atom_to_that_site_now_A": 0.41, "Ge_to_that_A": 3.01, "host_atoms_well_off_their_sites": 2, "over_the_lowest_form_eV": {"r²SCAN": 1.56}}], "main_hops": [{"hop": 1, "between_forms": ["D", "D"], "atoms_that_move_A": [["Ge", 2.88]], "Ge_at_the_top": {"neighbours_A": {"Si": [2.72, 2.72, 2.75, 2.76, 2.77, 2.77]}, "next_atom_beyond_those_A": 3.32, "Voronoi_volume_A3": 19.8, "Bader_charge_e": -0.16}, "top_over_its_two_ends_eV": {"r²SCAN": [0.51, 0.51]}, "top_over_the_lowest_form_eV": {"r²SCAN": 2.08}}, {"hop": 2, "between_forms": ["C", "B"], "atoms_that_move_A": [["Ti", 3.28]], "Ti_at_the_top": {"neighbours_A": {"Si": [2.42, 2.6, 2.61, 2.72, 2.76, 2.82], "Ge": [2.48]}, "next_atom_beyond_those_A": 3.66, "Voronoi_volume_A3": 18.0, "Bader_charge_e": 1.26}, "top_over_its_two_ends_eV": {"r²SCAN": [2.87, 3.02]}, "top_over_the_lowest_form_eV": {"r²SCAN": 3.08}}], "lowest_route_in_any_direction": {"hops_in_a_repeat": 14, "repeat_A": 4.88, "highest_hop": 2, "migration_barrier_eV": {"r²SCAN": 3.08, "PBEsol": 3.33, "RPBE": 2.95}}}], "at_the_boundary": [{"defect": "Ge in place of Ti, with one Ti vacancy", "searched": {"PET-MAD": {"starts": 126, "forms": 297, "paths": 962}, "r²SCAN": {"forms": 104, "paths": 31, "further_tops_looked_at": 32}}, "forms": [{"form": "A", "Ge": {"height_A": 0.37, "neighbours_A": {"Si": [2.57, 2.59, 2.65, 2.68, 2.69, 3.06], "Ti": [2.72, 2.75, 2.93]}, "next_atom_beyond_those_A": 3.28, "Voronoi_volume_A3": 16.6, "from_the_nearest_Ti_site_A": 1.33, "Bader_charge_e": -0.31}, "emptiest_Ti_site_before_it_was_emptied": {"height_A": 1.2, "neighbours_A": {"Si": [2.51, 2.51, 2.54, 2.63, 2.64, 2.65, 2.68, 2.86]}, "next_atom_beyond_those_A": 3.15, "Voronoi_volume_A3": 15.1}, "nearest_atom_to_that_site_now_A": 2.23, "Ge_to_that_A": 3.91, "host_atoms_well_off_their_sites": 1, "over_the_lowest_form_eV": {"r²SCAN": 0.0}}, {"form": "B", "Ge": {"height_A": 0.46, "neighbours_A": {"Ti": [2.62, 2.69, 2.85], "Si": [2.62, 2.71, 2.78, 2.96, 3.03, 3.03, 3.1, 3.24]}, "next_atom_beyond_those_A": 3.55, "Voronoi_volume_A3": 18.2, "from_the_nearest_Ti_site_A": 1.72, "Bader_charge_e": -0.33}, "emptiest_Ti_site_before_it_was_emptied": {"height_A": 1.2, "neighbours_A": {"Si": [2.51, 2.51, 2.54, 2.63, 2.64, 2.65, 2.68, 2.86]}, "next_atom_beyond_those_A": 3.15, "Voronoi_volume_A3": 15.1}, "nearest_atom_to_that_site_now_A": 1.41, "Ge_to_that_A": 3.41, "host_atoms_well_off_their_sites": 3, "over_the_lowest_form_eV": {"r²SCAN": 0.06}}, {"form": "C", "Ge": {"height_A": 0.16, "neighbours_A": {"Si": [2.44, 2.54, 2.55, 2.72], "Ti": [2.78]}, "next_atom_beyond_those_A": 3.18, "Voronoi_volume_A3": 19.4, "from_the_nearest_Ti_site_A": 1.68, "Bader_charge_e": -0.19}, "emptiest_Ti_site_before_it_was_emptied": {"height_A": 1.33, "neighbours_A": {"Si": [2.52, 2.55, 2.55, 2.57, 2.62, 2.8, 2.82, 2.86], "Ti": [3.13]}, "next_atom_beyond_those_A": 3.24, "Voronoi_volume_A3": 15.9}, "nearest_atom_to_that_site_now_A": 1.97, "Ge_to_that_A": 1.97, "host_atoms_well_off_their_sites": 3, "over_the_lowest_form_eV": {"r²SCAN": 0.95}}, {"form": "D", "Ge": {"height_A": 0.37, "neighbours_A": {"Si": [2.62, 2.67, 2.68, 2.75, 2.78, 2.81, 3.0], "Ti": [2.71, 2.78, 2.96]}, "next_atom_beyond_those_A": 3.31, "Voronoi_volume_A3": 16.7, "from_the_nearest_Ti_site_A": 1.27, "Bader_charge_e": -0.25}, "emptiest_Ti_site_before_it_was_emptied": {"height_A": 0.5, "neighbours_A": {"Si": [2.56, 2.58, 2.63, 2.65, 2.66, 2.7, 2.73, 2.8, 2.91, 2.96]}, "next_atom_beyond_those_A": 3.24, "Voronoi_volume_A3": 15.3}, "nearest_atom_to_that_site_now_A": 2.23, "Ge_to_that_A": 3.94, "host_atoms_well_off_their_sites": 2, "over_the_lowest_form_eV": {"r²SCAN": 1.04}}, {"form": "E", "Ge": {"height_A": 0.51, "neighbours_A": {"Si": [2.44, 2.48, 2.7, 2.81, 3.07], "Ti": [2.56, 2.83, 2.84]}, "next_atom_beyond_those_A": 3.33, "Voronoi_volume_A3": 17.2, "from_the_nearest_Ti_site_A": 1.49, "Bader_charge_e": -0.4}, "emptiest_Ti_site_before_it_was_emptied": {"height_A": 0.5, "neighbours_A": {"Si": [2.56, 2.58, 2.63, 2.65, 2.66, 2.7, 2.73, 2.8, 2.91, 2.96]}, "next_atom_beyond_those_A": 3.24, "Voronoi_volume_A3": 15.3}, "nearest_atom_to_that_site_now_A": 2.15, "Ge_to_that_A": 3.69, "host_atoms_well_off_their_sites": 3, "over_the_lowest_form_eV": {"r²SCAN": 1.18}}, {"form": "F", "Ge": {"height_A": 0.12, "neighbours_A": {"Si": [2.57, 2.57, 2.71, 2.86, 3.0, 3.1], "Ti": [2.82, 2.85]}, "next_atom_beyond_those_A": 3.26, "Voronoi_volume_A3": 19.3, "from_the_nearest_Ti_site_A": 1.44, "Bader_charge_e": -0.15}, "emptiest_Ti_site_before_it_was_emptied": {"height_A": 1.2, "neighbours_A": {"Si": [2.51, 2.51, 2.54, 2.63, 2.64, 2.65, 2.68, 2.86]}, "next_atom_beyond_those_A": 3.15, "Voronoi_volume_A3": 15.1}, "nearest_atom_to_that_site_now_A": 1.94, "Ge_to_that_A": 1.94, "host_atoms_well_off_their_sites": 1, "over_the_lowest_form_eV": {"r²SCAN": 1.27}}, {"form": "G", "Ge": {"height_A": 0.68, "neighbours_A": {"Si": [2.55, 2.59, 2.66, 2.73, 2.73, 2.89, 2.89, 2.98], "Ti": [2.99]}, "next_atom_beyond_those_A": 3.29, "Voronoi_volume_A3": 17.2, "from_the_nearest_Ti_site_A": 0.53, "Bader_charge_e": -0.11}, "emptiest_Ti_site_before_it_was_emptied": {"height_A": 1.96, "neighbours_A": {"Si": [2.47, 2.54, 2.59, 2.59, 2.62, 2.71, 2.73, 2.79, 2.8, 2.91], "Ti": [3.12, 3.13, 3.23]}, "next_atom_beyond_those_A": 4.03, "Voronoi_volume_A3": 14.3}, "nearest_atom_to_that_site_now_A": 2.24, "Ge_to_that_A": 4.87, "host_atoms_well_off_their_sites": 1, "over_the_lowest_form_eV": {"r²SCAN": 2.0}}, {"form": "H", "Ge": {"height_A": 0.46, "neighbours_A": {"Si": [2.55, 2.56, 2.61, 2.61, 2.72, 2.75, 2.8, 2.82, 3.12], "Ti": [2.99]}, "next_atom_beyond_those_A": 3.31, "Voronoi_volume_A3": 16.0, "from_the_nearest_Ti_site_A": 0.56, "Bader_charge_e": -0.21}, "emptiest_Ti_site_before_it_was_emptied": {"height_A": 1.2, "neighbours_A": {"Si": [2.51, 2.51, 2.54, 2.63, 2.64, 2.65, 2.68, 2.86]}, "next_atom_beyond_those_A": 3.15, "Voronoi_volume_A3": 15.1}, "nearest_atom_to_that_site_now_A": 2.03, "Ge_to_that_A": 3.64, "host_atoms_well_off_their_sites": 1, "over_the_lowest_form_eV": {"r²SCAN": 2.06}}, {"form": "I", "Ge": {"height_A": 0.72, "neighbours_A": {"Si": [2.56, 2.68, 2.71, 2.72, 2.74, 2.8, 2.89, 2.93, 3.24], "Ti": [2.98]}, "next_atom_beyond_those_A": 3.28, "Voronoi_volume_A3": 17.3, "from_the_nearest_Ti_site_A": 0.44, "Bader_charge_e": -0.13}, "emptiest_Ti_site_before_it_was_emptied": {"height_A": 1.33, "neighbours_A": {"Si": [2.52, 2.55, 2.55, 2.57, 2.62, 2.8, 2.82, 2.86], "Ti": [3.13]}, "next_atom_beyond_those_A": 3.24, "Voronoi_volume_A3": 15.9}, "nearest_atom_to_that_site_now_A": 2.4, "Ge_to_that_A": 3.55, "over_the_lowest_form_eV": {"r²SCAN": 2.11}}], "main_hops": [{"hop": 1, "between_forms": ["D", "F"], "atoms_that_move_A": [["Ti", 3.0], ["Ge", 1.32]], "Ge_at_the_top": {"height_A": 0.34, "neighbours_A": {"Si": [2.61, 2.62, 2.65, 2.78, 2.8, 2.94, 3.02], "Ti": [2.63, 2.76, 3.07]}, "next_atom_beyond_those_A": 3.28, "Voronoi_volume_A3": 16.6, "Bader_charge_e": -0.27}, "top_over_its_two_ends_eV": {"r²SCAN": [1.78, 1.56]}, "top_over_the_lowest_form_eV": {"r²SCAN": 2.83}}, {"hop": 2, "between_forms": ["H", "D"], "atoms_that_move_A": [["Ge", 4.13]], "Ge_at_the_top": {"height_A": 0.56, "neighbours_A": {"Si": [2.37, 2.42, 2.61, 2.63, 2.75], "Ti": [2.52]}, "next_atom_beyond_those_A": 3.06, "Voronoi_volume_A3": 17.4, "Bader_charge_e": -0.27}, "top_over_its_two_ends_eV": {"r²SCAN": [0.92, 1.94]}, "top_over_the_lowest_form_eV": {"r²SCAN": 2.98}}, {"hop": 3, "between_forms": ["E", "C"], "atoms_that_move_A": [["Ti", 3.21], ["Si", 1.14]], "Ti_at_the_top": {"height_A": 0.01, "neighbours_A": {"Si": [2.46, 2.53, 2.62, 2.7, 2.82, 2.9, 3.03, 3.09], "Ge": [2.54], "Ti": [2.88]}, "next_atom_beyond_those_A": 3.65, "Voronoi_volume_A3": 17.4}, "top_over_its_two_ends_eV": {"r²SCAN": [2.24, 2.47]}, "top_over_the_lowest_form_eV": {"r²SCAN": 3.42}}, {"hop": 4, "between_forms": ["one that isn't listed", "one that isn't listed"], "atoms_that_move_A": [["Ti", 2.78]], "Ti_at_the_top": {"height_A": 1.18, "neighbours_A": {"Si": [2.37, 2.46, 2.56, 2.63, 2.74, 2.74], "Ge": [2.89], "Ti": [3.01]}, "next_atom_beyond_those_A": 3.31, "Voronoi_volume_A3": 16.2, "Bader_charge_e": 1.2}, "top_over_the_lowest_form_eV": {"r²SCAN": 3.74}}, {"hop": 5, "between_forms": ["G", "I"], "atoms_that_move_A": [["Ti", 2.98], ["Si", 1.51]], "Ti_at_the_top": {"height_A": 1.51, "neighbours_A": {"Si": [2.46, 2.53, 2.56, 2.57, 2.69, 2.69]}, "next_atom_beyond_those_A": 2.97, "Voronoi_volume_A3": 18.1, "Bader_charge_e": 1.24}, "top_over_its_two_ends_eV": {"r²SCAN": [1.82, 1.7]}, "top_over_the_lowest_form_eV": {"r²SCAN": 3.82}}], "lowest_route_along_[1-10]": {"highest_hop": 3, "migration_barrier_eV": {"r²SCAN": 3.42, "PBEsol": 3.81, "RPBE": 3.35}}, "lowest_route_along_the_normal_to_[1-10]": {"highest_hop": 5, "migration_barrier_eV": {"r²SCAN": 3.82, "PBEsol": 3.81, "RPBE": 3.42}}}], "result": {"in the perfect crystal": {"migration_barrier_eV": {"r²SCAN": 3.08, "PBEsol": 3.33, "RPBE": 2.95}}, "along [1-10]": {"migration_barrier_eV": {"r²SCAN": 3.42, "PBEsol": 3.81, "RPBE": 3.35}}, "along the normal to [1-10]": {"migration_barrier_eV": {"r²SCAN": 3.82, "PBEsol": 3.81, "RPBE": 3.42}}, "segregation_energy_eV_negative_if_bound": {"r²SCAN": -4.2, "PBEsol": -3.96, "RPBE": -3.73}, "easiest_top_over_the_lowest_state_in_the_perfect_crystal_eV": {"r²SCAN": -0.78, "PBEsol": -0.15, "RPBE": -0.38}, "easiest_direction_less_the_perfect_crystal_eV": {"r²SCAN": 0.34, "PBEsol": 0.47, "RPBE": 0.4}, "agreement": "The methods agree on the sign. In r²SCAN, PBEsol and RPBE the migration barrier is higher along the boundary. They span 0.13 eV, or 28% of the largest.", "with_the_segregation_energy_counted": {"about": "That difference plus the segregation energy is the change in the activation energy of the flux that this defect carries, while it's dilute and in equilibrium with the perfect crystal. A strongly bound one soon fills its sites, and then gains less. Another defect may carry more.", "easiest_direction_less_the_perfect_crystal_eV": {"r²SCAN": -3.86, "PBEsol": -3.48, "RPBE": -3.33}, "agreement": "The methods agree on the sign. In r²SCAN, PBEsol and RPBE that flux has a lower activation energy along the boundary. They span 0.53 eV, or 14% of the largest."}, "log10_rates": {"about": "The common logarithm of (kT/h) exp(−E/kT), per second, with that migration barrier as E. The prefactor is assumed, and entropies and correlation are left out, so it may be off by a few powers of ten. It's for a defect that is already there.", "at_100_C": {"easiest direction": {"r²SCAN": -33.3, "PBEsol": -38.6, "RPBE": -32.4, "spread": 6.2}, "perfect crystal": {"r²SCAN": -28.7, "PBEsol": -32.1, "RPBE": -27.0, "spread": 5.1}}, "at_400_C": {"easiest direction": {"r²SCAN": -12.5, "PBEsol": -15.4, "RPBE": -11.9, "spread": 3.5}, "perfect crystal": {"r²SCAN": -9.9, "PBEsol": -11.8, "RPBE": -8.9, "spread": 2.9}}}}, "structures": {"of": "Ge in place of Ti, with one Ti vacancy, at the boundary, relaxed in r²SCAN", "cell_A": [[9.5151, 0.0, 0.0], [3.6002, 7.5218, 0.0], [0.0, 0.0, 28.5201]], "boundary_at_z_A": 14.26, "symbols": "Si Si Si Si Si Si Si Si Si Si Si Si Ti Ti Ti Ti Ti Ti Ti Ti Si Si Si Si Si Si Si Si Si Si Si Si Si Si Si Si Si Si Si Si Si Si Si Si Si Si Si Si Si Si Si Si Si Si Si Si Si Si Si Si Si Si Si Si Si Si Si Si Si Si Si Si Si Si Si Si Si Si Si Si Si Si Si Si Si Si Si Si Si Si Si Si Si Si Si Si Si Si Si Si Si Si Si Si Ti Ti Ti Ti Ti Ti Ti Ti Ti Ti Ti Ti Ti Ti Ti Ti Ti Ti Ti Ti Ti Ti Ti Ti Ti Ti Ti Ti Ti Ti Ti Ti Ti Ti Ti Ti Ti Ti Ge", "lowest_form_A": [[0.09, 6.03, 0.62], [2.33, 2.71, 0.8], [2.41, 7.12, 0.99], [1.09, 3.11, 26.73], [-0.12, 5.99, 26.88], [1.19, 0.91, 28.02], [4.85, 6.03, 0.62], [7.09, 2.71, 0.8], [7.17, 7.12, 0.99], [5.85, 3.11, 26.73], [4.64, 5.99, 26.88], [5.94, 0.91, 28.02], [-0.02, 3.61, 1.32], [1.09, 0.76, 1.96], [3.6, 1.86, 27.32], [2.4, 4.92, 28.02], [4.74, 3.61, 1.32], [5.85, 0.76, 1.96], [8.36, 1.86, 27.32], [7.16, 4.92, 28.02], [2.35, 4.87, 2.14], [3.52, 1.89, 2.76], [0.04, 5.92, 3.02], [1.18, 3.07, 3.51], [1.14, 0.71, 4.5], [1.18, 5.32, 5.13], [3.6, 1.8, 5.27], [3.62, 6.42, 5.85], [3.56, 4.11, 6.86], [-0.03, 1.18, 7.4], [1.24, 5.22, 7.62], [2.43, 2.28, 8.17], [2.37, -0.04, 9.2], [2.39, 4.6, 9.77], [0.04, 1.09, 9.87], [0.1, 5.7, 10.61], [0.0, 3.4, 11.54], [1.2, 0.33, 11.93], [2.25, 4.43, 12.34], [3.79, 1.59, 12.6], [2.78, 6.46, 13.76], [3.76, 1.59, 14.9], [1.14, 4.87, 14.84], [0.96, 0.44, 15.48], [1.22, 2.71, 16.36], [0.04, 5.62, 16.99], [3.51, 1.6, 17.28], [2.36, 4.51, 17.75], [2.45, 6.82, 18.75], [2.38, 2.23, 19.39], [-0.01, 5.73, 19.52], [-0.04, 1.12, 20.11], [0.03, 3.43, 21.1], [3.62, 6.34, 21.68], [2.35, 2.32, 21.88], [1.18, 5.22, 22.43], [1.25, 7.53, 23.43], [1.22, 2.91, 24.06], [3.56, 6.44, 24.2], [3.54, 1.81, 24.78], [3.61, 4.06, 25.83], [2.39, 7.06, 26.37], [7.11, 4.86, 2.14], [8.28, 1.89, 2.76], [4.8, 5.92, 3.02], [5.93, 3.07, 3.51], [5.89, 0.71, 4.5], [5.94, 5.31, 5.14], [8.35, 1.8, 5.26], [8.37, 6.42, 5.85], [8.31, 4.11, 6.85], [4.73, 1.18, 7.43], [6.01, 5.21, 7.64], [7.19, 2.29, 8.18], [7.09, -0.02, 9.18], [7.15, 4.59, 9.82], [4.82, 1.06, 9.96], [4.83, 5.7, 10.6], [4.82, 3.44, 11.52], [5.98, 0.28, 12.13], [7.15, 4.39, 12.38], [8.56, 1.46, 12.64], [6.15, 7.22, 13.84], [8.18, 1.48, 14.87], [5.9, 4.89, 14.88], [5.97, 0.4, 15.34], [5.98, 2.71, 16.39], [4.8, 5.64, 16.99], [8.29, 1.6, 17.27], [7.12, 4.51, 17.75], [7.21, 6.83, 18.74], [7.15, 2.23, 19.38], [4.74, 5.73, 19.52], [4.73, 1.11, 20.1], [4.79, 3.43, 21.1], [8.38, 6.33, 21.68], [7.11, 2.33, 21.88], [5.93, 5.22, 22.43], [6.01, 7.53, 23.43], [5.98, 2.91, 24.06], [8.31, 6.44, 24.2], [8.29, 1.81, 24.78], [8.36, 4.06, 25.83], [7.15, 7.06, 26.37], [2.39, 7.05, 3.67], [3.54, 4.15, 4.31], [1.2, 2.95, 6.05], [2.37, 0.04, 6.64], [3.62, 6.35, 8.41], [0.02, 3.45, 8.98], [2.46, 6.8, 11.3], [2.4, 2.25, 10.7], [3.56, 3.95, 15.58], [2.4, 6.75, 16.2], [1.19, 0.48, 17.97], [0.02, 3.38, 18.54], [2.39, 4.59, 20.3], [1.22, 7.49, 20.89], [0.0, 1.17, 22.65], [3.58, 4.08, 23.25], [1.23, 5.26, 24.97], [1.19, 0.7, 25.58], [7.15, 7.05, 3.67], [8.3, 4.16, 4.31], [5.95, 2.94, 6.06], [7.12, 0.05, 6.63], [8.37, 6.34, 8.41], [4.78, 3.44, 8.99], [7.16, 2.22, 10.74], [7.21, 6.81, 11.41], [5.98, 2.56, 13.74], [8.3, 3.92, 15.56], [10.83, 2.46, 13.71], [7.2, 6.77, 16.17], [5.94, 0.49, 17.95], [4.77, 3.39, 18.55], [7.15, 4.59, 20.3], [5.97, 7.49, 20.89], [4.76, 1.17, 22.64], [8.34, 4.08, 23.26], [5.99, 5.26, 24.97], [5.95, 0.7, 25.58], [-0.96, 6.05, 13.89]], "top_of_the_easiest_route_A": [[0.09, 6.03, 0.62], [2.33, 2.71, 0.8], [2.41, 7.12, 0.99], [1.09, 3.11, 26.73], [-0.12, 5.99, 26.88], [1.19, 0.91, 28.02], [4.85, 6.03, 0.62], [7.09, 2.71, 0.8], [7.17, 7.12, 0.99], [5.85, 3.11, 26.73], [4.64, 5.99, 26.88], [5.94, 0.91, 28.02], [-0.02, 3.61, 1.32], [1.09, 0.76, 1.96], [3.6, 1.86, 27.32], [2.4, 4.92, 28.02], [4.74, 3.61, 1.32], [5.85, 0.76, 1.96], [8.36, 1.86, 27.32], [7.16, 4.92, 28.02], [2.35, 4.86, 2.13], [3.52, 1.89, 2.75], [0.04, 5.92, 3.01], [1.17, 3.07, 3.51], [1.14, 0.71, 4.49], [1.18, 5.3, 5.12], [3.58, 1.8, 5.25], [3.61, 6.42, 5.83], [3.52, 4.11, 6.82], [-0.04, 1.18, 7.42], [1.24, 5.19, 7.61], [2.42, 2.28, 8.2], [2.37, -0.04, 9.18], [2.38, 4.54, 9.77], [0.08, 1.06, 9.94], [0.06, 5.66, 10.6], [-0.05, 3.35, 11.58], [1.24, 0.36, 12.16], [2.06, 4.5, 12.27], [3.66, 2.93, 13.17], [2.29, 6.5, 13.78], [3.14, 1.46, 14.98], [0.88, 4.83, 14.87], [1.44, -0.22, 14.69], [1.31, 2.79, 16.44], [-0.02, 5.56, 17.03], [3.6, 1.63, 17.26], [2.39, 4.5, 17.79], [2.47, 6.79, 18.8], [2.42, 2.2, 19.38], [0.01, 5.74, 19.55], [0.0, 1.1, 20.1], [0.05, 3.42, 21.13], [3.65, 6.32, 21.7], [2.37, 2.31, 21.89], [1.19, 5.22, 22.45], [1.26, 7.52, 23.45], [1.24, 2.9, 24.07], [3.57, 6.44, 24.21], [3.54, 1.8, 24.79], [3.61, 4.06, 25.83], [2.39, 7.06, 26.38], [7.11, 4.86, 2.13], [8.28, 1.89, 2.76], [4.79, 5.92, 3.01], [5.94, 3.06, 3.5], [5.89, 0.71, 4.49], [5.94, 5.31, 5.11], [8.35, 1.8, 5.27], [8.36, 6.41, 5.83], [8.31, 4.09, 6.84], [4.72, 1.18, 7.39], [6.0, 5.22, 7.57], [7.18, 2.28, 8.17], [7.1, -0.03, 9.17], [7.16, 4.61, 9.72], [4.74, 1.09, 9.9], [4.82, 5.67, 10.46], [4.92, 3.33, 11.33], [6.0, 0.3, 11.75], [6.93, 4.43, 12.18], [8.47, 1.3, 12.75], [8.51, 8.01, 13.8], [9.22, 1.26, 15.29], [5.96, 4.87, 15.02], [6.7, 0.87, 15.32], [6.0, 2.85, 16.39], [4.86, 5.61, 17.05], [8.29, 1.49, 17.48], [7.27, 4.5, 17.72], [7.21, 6.81, 18.77], [7.12, 2.23, 19.45], [4.78, 5.73, 19.54], [4.74, 1.1, 20.12], [4.82, 3.42, 21.13], [8.4, 6.33, 21.7], [7.13, 2.31, 21.92], [5.95, 5.22, 22.45], [6.03, 7.52, 23.45], [5.99, 2.91, 24.08], [8.33, 6.44, 24.21], [8.31, 1.8, 24.78], [8.37, 4.06, 25.84], [7.15, 7.06, 26.38], [2.38, 7.05, 3.66], [3.54, 4.15, 4.29], [1.19, 2.94, 6.05], [2.36, 0.05, 6.62], [3.58, 6.34, 8.37], [-0.0, 3.44, 9.01], [2.44, 2.19, 10.79], [2.48, 6.8, 11.3], [1.18, 2.56, 13.73], [3.54, 3.93, 15.58], [2.46, 6.62, 16.25], [1.21, 0.48, 17.89], [0.06, 3.38, 18.61], [2.41, 4.57, 20.32], [1.25, 7.48, 20.92], [0.02, 1.16, 22.66], [3.59, 4.07, 23.26], [1.24, 5.25, 24.98], [1.2, 0.7, 25.59], [7.15, 7.05, 3.66], [8.3, 4.15, 4.3], [5.95, 2.94, 6.04], [7.12, 0.04, 6.63], [8.38, 6.35, 8.38], [4.78, 3.44, 8.89], [7.22, 2.26, 10.72], [7.19, 6.83, 11.34], [4.63, 5.43, 12.97], [7.92, 3.18, 14.25], [7.23, 6.8, 16.23], [5.96, 0.49, 17.91], [4.84, 3.38, 18.59], [7.17, 4.59, 20.32], [6.0, 7.49, 20.91], [4.77, 1.16, 22.66], [8.35, 4.08, 23.27], [6.0, 5.26, 24.98], [5.95, 0.7, 25.59], [-1.32, 5.68, 13.91]]}, "notes_on_the_results": {"doubts": ["For Ge in place of Ti, with one Ti vacancy, at the boundary: its route along the normal to [1-10] passes a form with an atom on another element's site, and such routes weren't sought systematically.", "For Ge in place of Ti, with one Ti vacancy, in the perfect crystal: its lowest form has an atom on another element's site, and might come apart. Such forms weren't sought systematically, so other cells may have one that was missed. In r²SCAN, at the relaxations' settings, it lies 0.10 eV under the lowest relaxed form with none, from which its barriers would be that much lower. The relaxed hops of its routes don't pass that form, so its barriers assume equilibrium between the forms, and leaving it may take more.", "For Ge in place of Ti, with one Ti vacancy, in the perfect crystal: its route in any direction passes a form with an atom on another element's site, and such routes weren't sought systematically."]}, "run_times": ["search for forms and paths on the learned potential PET-MAD (143 atoms): 4,867 s on 16 vCPUs (Intel Xeon).", "r²SCAN relaxations of forms, paths and saddles in the DFT code, 25 runs (143 atoms): 25 to 306 s each on one H100.", "force constants on the learned potential PET-MAD, from which DFT's optimiser starts, 20 runs (143 atoms): 38 to 555 s each on 8 vCPUs (AMD EPYC, AMD EPYC 9755, Intel Xeon).", "search for forms and paths on the learned potential PET-MAD, 23 runs (95 to 143 atoms): 2 to 3,788 s each on 8 vCPUs (AMD EPYC, Intel Xeon).", "r²SCAN single point, with a search for lower electronic states, in the DFT code, 14 runs (143 atoms): 29 to 39 s each on one H100.", "PBEsol stresses of the perfect crystal, for its lattice, in the DFT code (6 atoms): 76 s on 16 vCPUs (AMD EPYC).", "PBEsol single point, with a search for lower electronic states, in the DFT code, 5 runs (143 to 144 atoms): 20 to 31 s each on one H100.", "RPBE stresses of the perfect crystal, for its lattice, in the DFT code (6 atoms): 59 s on 16 vCPUs (AMD EPYC).", "RPBE single point, with a search for lower electronic states, in the DFT code, 5 runs (143 to 144 atoms): 17 to 30 s each on one H100.", "r²SCAN single point, with a search for lower electronic states, in the DFT code (144 atoms): 26 s on one H200.", "r²SCAN relaxations of forms, paths and saddles in the DFT code, 6 runs (95 atoms): 244 to 1,322 s each on 8 vCPUs (AMD EPYC 9755).", "r²SCAN single point, with a search for lower electronic states, in the DFT code, 7 runs (95 to 96 atoms): 278 to 500 s each on 8 vCPUs (AMD EPYC, AMD EPYC 9755).", "PBEsol single point, with a search for lower electronic states, in the DFT code, 3 runs (95 to 96 atoms): 115 to 221 s each on 8 vCPUs (AMD EPYC, AMD EPYC 9755).", "RPBE single point, with a search for lower electronic states, in the DFT code, 3 runs (95 to 96 atoms): 99 to 195 s each on 8 vCPUs (AMD EPYC, AMD EPYC 9755)."]}